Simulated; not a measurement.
{"formula": "Cs3Rb4Au5O2", "space_group": "Immm", "property": "orbital make-up of the electronic states", "method": {"name": "r²SCAN, with Löwdin's projections of the states", "program": "our DFT code", "known_error": "In our tests on 61 crystals, our DFT code and VASP agreed within 0.05 eV on a centre and 1 point on a share nine times in ten, but another choice of orbitals often changes a share by 10 to 60% of itself, and typically moves a centre by 0.1 eV, or by 0.3 for an early metal's d and 0.7 for a metal's p."}, "notes": ["Our DFT code projects the states on free atoms' orbitals, made orthogonal by Löwdin's method, and our own script averages over energy, so counts and shares are approximate.", "A shell's centre is the mean energy of the middle 80% of its filled states, over all its element's atoms, and its marks are the means around their 10% and 90% points. Its count includes its share of the bonds, so a formally empty shell has one too.", "What a shell has below the lowest energy that is counted, as in the 2s bands of N, O and F, is left out, so its count can be short.", "Energies are from the valence-band top, and states are counted down to −12 eV, or −17 for Cs 5p and Rb 4p. A shell may have gaps between its marks, so its centre is a mean and needn't be a level. Weight in a distant band can pull a mark far out, and the centre too.", "The shares of the highest filled and the lowest empty state are means over any states that are degenerate with them. Those within 0.3 eV can differ, since a flatter band nearby can outweigh that state.", "The empty d shell of Cs isn't projected on, so the other atoms' shares take in part of that weight.", "These states are calculated without spin–orbit coupling, which would split Au 5d, Cs 5p and Rb 4p.", "The remaining notes are on the crystal's structure and ground state.", "In an intermetallic compound, boride, carbide or silicide of a transition metal, the gap in r²SCAN can be too wide as well as too narrow."], "caution": "Some of these results are doubtful; see the notes after them.", "values": {"filled_shells": {"Cs 5p": {"electrons_per_atom": 5.9, "centre_eV": -8.92, "lower_mark_eV": -9.3, "upper_mark_eV": -8.4}, "Rb 4p": {"electrons_per_atom": 6.0, "centre_eV": -11.76, "lower_mark_eV": -11.9, "upper_mark_eV": -11.5}, "Au 5d": {"electrons_per_atom": 9.8, "centre_eV": -2.93, "lower_mark_eV": -3.5, "upper_mark_eV": -2.6}, "O 2p": {"electrons_per_atom": 5.3, "centre_eV": -1.82, "lower_mark_eV": -4.7, "upper_mark_eV": -0.3}}, "shares_within_0.3_eV_of_the_valence_band_top_percent": {"O 2p": 72, "Au 5d": 22, "the rest": 6}, "shares_within_0.3_eV_of_the_conduction_band_bottom_percent": {"O 2p": 1, "Au 5d": 1, "the rest": 98}, "shares_of_the_highest_filled_state_percent": {"O 2p": 76, "Au 5d": 20, "the rest": 4}, "shares_of_the_lowest_empty_state_percent": {"the rest": 100}}, "structure": {"cell": {"a": 5.938, "b": 9.626, "c": 16.432}, "sites": [["Cs", "2a", 0, 0, 0], ["Cs", "4h", 0, 0.2105, 0.5], ["Rb", "8l", 0, 0.2863, 0.1685], ["Au", "2d", 0.5, 0, 0.5], ["Au", "4i", 0, 0, 0.2982], ["Au", "4j", 0.5, 0, 0.1554], ["O", "4g", 0, 0.2914, 0]], "relaxed_in": "r²SCAN", "starting_structure": "a calculated one, made by putting other elements into a structure from the Materials Project or the Crystallography Open Database and relaxing it with the learned potential PET-OMat"}, "ground_state": {"method": "r²SCAN", "program": "our DFT code", "energy_above_hull_meV_per_atom": 22, "magnetic_order": "none"}, "notes_on_the_results": {"notes": ["The highest energy at which Cs 5p holds most of the states is −8.34 eV, and the next band begins 3.20 eV above that. The highest energy at which Rb 4p holds most of the states is −11.44 eV, and the next band begins 1.85 eV above that.", "The rest of the states lies in shells that aren't named, such as most elements' outer s, or in no orbital, as between the atoms. At the conduction-band bottom it is so large that the named shells are a poor description. Most metals' empty p shells aren't projected on, so their neighbours' counts and shares take in part of that weight."]}, "run_times": {"this_property": ["Our DFT code, r²SCAN single point with density of states (14 atoms, 6×6×6 k-mesh, 10×10×10 k-mesh for the density of states): 69 s on 16 vCPUs (Intel Xeon)."]}}